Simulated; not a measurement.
{"formula": "Sr2Au6Si3", "space_group": "P-62m", "property": "electric field gradients and quadrupole couplings", "method": {"name": "r²SCAN", "program": "dft", "known_error": "These runs use's own PAW data, which differ from the ground state's."}, "notes": ["The gradients are for atoms at rest. Vzz is the tensor's principal value of largest size. A coupling is the size of eQVzz/h, for the isotope's tabulated quadrupole moment Q (Stone, IAEA, INDC(NDS)-0833, 2021). A site's number counts its element's sites in the structure's order.", "Spin–orbit coupling is left out, which can move the gradients at and beside Au. In our tests it moved some heavy elements' by next to nothing, and Bi's in Bi₂Se₃ by over half."], "caution": "Some of these results are doubtful; see the notes after them.", "values": {"sites": {"Sr": {"Vzz_1e21_V_per_m2": 1.52, "asymmetry": 0.0, "isotope": "87Sr", "quadrupole_coupling_size_MHz": 11.2, "highest_NQR_line_MHz": 1.86}, "Au1": {"Vzz_1e21_V_per_m2": 16.9, "asymmetry": 0.68, "Vzz_axis": "at right angles to c", "isotope": "197Au", "quadrupole_coupling_size_MHz": 223, "highest_NQR_line_MHz": 120}, "Au2": {"Vzz_1e21_V_per_m2": 24.9, "asymmetry": 0.28, "Vzz_axis": "along c", "isotope": "197Au", "quadrupole_coupling_size_MHz": 329, "highest_NQR_line_MHz": 167}, "Si": {"Vzz_1e21_V_per_m2": null}}}, "structure": {"cell": {"a": 7.71, "c": 4.439}, "sites": [["Sr", "2c", "1/3", "2/3", 0], ["Au", "3f", 0.2115, 0, 0], ["Au", "3g", 0.6696, 0, 0.5], ["Si", "3g", 0.347, 0, 0.5]], "relaxed_in": "r²SCAN", "starting_structure": "a calculated one from the Alexandria database"}, "ground_state": {"method": "r²SCAN", "program": "dft", "energy_above_hull_meV_per_atom": 33, "magnetic_order": "none"}, "notes_on_the_results": {"notes": ["In 10²¹ V/m², Vzz comes out as −0.65 (asymmetry 0.05) at Si. That isn't given as a value, since it changes much with the k-points.", "At Au1, a coarser mesh of k-points changes the gradient by 6%.", "By Löwdin's projections in the DFT code, Au1's d orbitals hold 9.63 electrons, and dxy + dx²−y² − (dxz + dyz)/2 − dz² is −0.09, with z along the axis of Vzz; Au2's d orbitals hold 9.62 electrons, and dxy + dx²−y² − (dxz + dyz)/2 − dz² is −0.09, with z along the axis of Vzz. These counts move charge from anions to cations, so they compare only between sites with like neighbours, and to about 0.03 electron. A positive imbalance makes Vzz more positive, but uneven p orbitals, which aren't counted, often outweigh it.", "The gradient at Au1 and Au2 is less sure than the known error says. Those of linear gold(I) were 11 to 38% too small, and those of square-planar gold(III) up to 1.9 mm/s off, most of all where the measured one is near zero.", "At Sr, a coarser mesh of k-points may change the gradient by up to a quarter, or by 0.04 × 10²¹ V/m² where it is small."]}, "run_times": {"this_property": ["r²SCAN single point with electric field gradients (11 atoms, 1,134 k-points): 2.1 min on 4 vCPUs (Intel Xeon).", "r²SCAN single point with electric field gradients on a coarser k-mesh as a check (11 atoms, 539 k-points): 34 s on 4 vCPUs (Intel Xeon).", "r²SCAN single point (11 atoms, 539 k-points): 42 s on 4 vCPUs (AMD EPYC).", "Together these used 13 vCPU-minutes."]}}